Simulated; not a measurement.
{"formula": "Cs3NbF7", "space_group": "Cm", "property": "relaxed structure and formation energy", "method": {"name": "r²SCAN", "program": "dft", "known_error": "On oxides and halides in our tests, it missed measured formation enthalpies by 0.07 eV per atom and volumes by 1% on average. Its competing phases and elements may have used any of our builds. Put on one zero, their energies agreed within 0.13 meV per atom in nine of ten, but about one magnetic run in fifty ended in another state."}, "notes": ["A learned potential took the relaxation's first steps, and DFT finished it. No distortion of lower symmetry was looked for, except any that an order of spins or orbitals brings, so the crystal may be unstable against one.", "The hull is built from a list of measured and predicted phases of these elements, in the same method. Most of those were relaxed by a learned potential and then loosely by DFT, which in a few left the potential's cell as it was.", "In our tests the cohesive energies of 22 transition metals missed by 0.4 eV per atom on average, and a compound carries its elements' errors in proportion.", "A label such as Cs1 counts that element's sites, in the structure's order.", "The formation energy is relative to bcc Cs, bcc Nb and F₂ molecules.", "Our list of phases has no other structure of this formula, so none was compared.", "r²SCAN can choose the wrong magnetic order, or give one to a crystal that really has none."], "caution": "Some of these results are doubtful; see the notes after them.", "structure": {"cell": {"a": 9.135, "b": 8.948, "c": 7.25, "beta": 123.81}, "sites": [["Cs", "2a", 0, 0, 0], ["Cs", "4b", 0.0054, 0.2615, 0.4962], ["Nb", "2a", 0.4594, 0, 0.9631], ["F", "2a", 0.186, 0, 0.7612], ["F", "2a", 0.3703, 0, 0.1662], ["F", "2a", 0.618, 0, 0.8471], ["F", "4b", 0.1341, 0.3489, 0.1885], ["F", "4b", 0.3879, 0.201, 0.7953]], "relaxed_in": "r²SCAN", "before_relaxation": {"source": "a calculated one from the Alexandria database", "space_group": "Cm", "cell": {"a": 9.274, "b": 9.045, "c": 7.429, "beta": 124.34}, "sites": [["Cs", "2a", 0, 0, 0], ["Cs", "4b", 0.0027, 0.2616, 0.5026], ["Nb", "2a", 0.4591, 0, 0.9718], ["F", "2a", 0.1855, 0, 0.7671], ["F", "2a", 0.373, 0, 0.179], ["F", "2a", 0.6205, 0, 0.8615], ["F", "4b", 0.1314, 0.3497, 0.2037], ["F", "4b", 0.3855, 0.1993, 0.796]]}}, "values": {"formation_energy_eV_per_atom": -3.175, "energy_above_hull_meV_per_atom": 27, "cohesive_energy_eV_per_atom": 4.5, "band_gap_eV": 0.61, "gap_is_direct": false, "least_direct_gap_eV": 0.62, "density_g_per_cm3": 4.21, "volume_Å3_per_atom": 22.38, "magnetic_order": "ferromagnetic", "kind_of_order_is_decided_in_this_method": false, "net_moment_μB_per_formula_unit": 1.0, "dimensions_of_bonding": 3, "is_polar": true, "nearest_neighbours_Å": {"Nb–F": 2.04, "Cs–F": 2.89}, "neighbours": {"Cs1": "7 F at 2.89 to 3.35 Å", "Cs2": "7 F at 2.89 to 3.14 Å", "Nb": "7 F (4 at 2.04, 2 at 2.06 and 1 at 2.08 Å)", "F1, F2, F3 and F5": "1 Nb at 2.04 to 2.08 Å and 3 Cs at 2.89 to 3.03 Å", "F4": "1 Nb at 2.04 Å and 3 Cs (1 at 3.01, 1 at 3.14 and 1 at 3.35 Å)"}, "lowest_mixture_of_other_formulas": [{"formula": "Cs2NbF6", "space_group": "P-3m1", "share_of_atoms": 0.818, "formation_energy_eV_per_atom": -3.279, "structure_is_from": "the Materials Project"}, {"formula": "CsF", "space_group": "Fm-3m", "share_of_atoms": 0.182, "formation_energy_eV_per_atom": -2.856, "structure_is_from": "the Materials Project"}], "energy_above_that_mixture_meV_per_atom": 27}, "notes_on_the_results": {"notes": ["The lowest orders that were compared lie within 1 meV per magnetic atom of each other, so in this method the crystal would order only below about 10 K, if at all, unless other pairs of spins couple more strongly.", "The relaxed crystal is itself among the listed phases, one from Alexandria.", "The magnetic order is undecided, since the lowest states are too close to rank with confidence.", "The band gap is indirect, from the zone-boundary point k = (0.5, 0.5, −0.5) to the zone-boundary point k = (0, 1, 0). Both edges of the gap belong to the majority spin. The least direct gap within one spin lies at the zone-boundary point k = (0.5, 0.5, −0.5). Here k is in the reciprocal axes of the conventional cell.", "Without a U, the gap in r²SCAN of a compound with moments on an open d shell can be several times too narrow."]}, "run_times": {"relaxation_and_ground_state": ["The learned potential PET-MAD, first guess at the structure, which DFT may not use (11 atoms): 14 s on 4 vCPUs (AMD EPYC).", "r²SCAN single point, 6 runs (11 atoms): from 15 s (80 k-points, light settings) to 35 s (96 k-points, spin-polarised, light settings) on 4 vCPUs (Intel Xeon), summing to 2.4 min.", "r²SCAN single point, 9 runs (spin-polarised): from 9 s (22 atoms, 40 k-points, light settings) to 53 s (22 atoms, 90 k-points) on 16 vCPUs, summing to 2.9 min.", "r²SCAN relaxation (11 atoms, 75 k-points, spin-polarised, 8 steps): 43 s on 16 vCPUs (Intel Xeon).", "r²SCAN single point with band energies, 2 runs (11 atoms, 180 k-points, spin-polarised): 39 s (bands at 50 k-points) and 63 s (bands at 163 k-points) on 16 vCPUs (Intel Xeon).", "Together these used 95 vCPU-minutes."]}}